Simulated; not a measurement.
{"formula": "NaSbS2", "space_group": "C2/c", "property": "the gap's shift by zero-point motion and by warming, and its slope", "method": {"name": "the gap with temperature, starting from the crystal as relaxed in r²SCAN", "program": "VASP 6.6.1; our DFT code; the learned potential PET-OMAD", "settings": {"functional": "r2SCAN"}, "run_in": "r²SCAN", "in_general": "Second-order perturbation theory (Allen, Heine and Cardona, non-adiabatic) shifts the ground state's band edges by PBEsol's or r²SCAN's harmonic phonons, corrected for long polar waves. Thermal expansion comes from a learned potential, which relaxes the crystal itself, and its effect from the ground state's method. Anharmonicity, spin–orbit coupling and excitons are omitted. PBE's zero-point shifts mostly lie within 25% of measured ones (Miglio and others, 2020), and slopes are usually too gentle. A run that names no functional takes r²SCAN where the tool allows that for the crystal, and otherwise PBEsol. In our tests on 15 crystals, r²SCAN's zero-point shifts were 40% over measured ones at the median. PBEsol's shifts are ABINIT's or Quantum ESPRESSO 7.5's, with our own pseudopotentials. r²SCAN's are VASP's, from displaced supercells. Our scripts join the sums and work out α, the expansion, supercells' force constants and, outside ABINIT, the longest waves.", "caveats": ["It was published in P-1, but has C2/c within 0.1 Å."]}, "values": {"zero-point_shift_of_the_gap_with_r²SCAN's_phonons_in_meV": null, "shift_of_the_gap_at_300_K_from_the_static_crystal's_with_r²SCAN's_phonons_in_meV": null, "change_of_the_gap_with_temperature_near_300_K_with_r²SCAN's_phonons_in_meV/K": null, "change_of_the_gap_with_temperature_near_300_K_at_a_fixed_lattice_with_r²SCAN's_phonons_in_meV/K": -0.506, "zero-point_shift_of_the_gap_at_a_fixed_lattice_with_r²SCAN's_phonons_in_meV": -152, "shift_of_the_gap_at_300_K_at_a_fixed_lattice_with_r²SCAN's_phonons_in_meV": -252, "band_gap_at_300_K_with_r²SCAN's_phonons_in_eV": null, "Fröhlich_coupling_α_of_the_more_strongly_coupled_carrier_with_r²SCAN's_phonons": 1.9}, "structure": {"cell": {"a": 8.285, "b": 8.328, "c": 6.863, "beta": 124.58}, "sites": [["Na", "4e", 0, 0.1343, 0.25], ["Sb", "4e", 0, 0.6015, 0.25], ["S", "8f", 0.2213, 0.4114, 0.2407]], "relaxed_in": "r²SCAN", "starting_structure": "a measured one from the Crystallography Open Database"}, "notes_on_the_results": {"notes": ["The gap with temperature, by the non-adiabatic theory of Allen, Heine and Cardona in VASP, with r²SCAN's electrons and harmonic phonons in the ground state's own cell. Between the ground state's band edges this calculation has a gap of 1.16 eV.", "At a fixed lattice, zero-point motion moves the valence edge (at the zone-boundary point k = (0, 1, 0)) by +43 meV and the conduction edge (at a point near k = (0.95, 0, −0.56)) by −108, and so the gap by −152. At 300 K these are +51, −201 and −252 meV.", "For comparison, the long-range field of polar phonons alone would bind a hole by 37 meV (α = 1.3, with ⟨√m⟩² = 0.39 electron masses), and an electron by 55 meV (α = 1.9, with ⟨√m⟩² = 0.79 electron masses). That is Fröhlich's αħω, with ε∞ = 6.8, ε₀ = 23.8 and a mean polar phonon of 29 meV. The Born charges and ε∞ are by perturbation theory in our DFT code, with r²SCAN.", "The phonons' mean energy is 20 meV. The atoms' root mean square displacements along one axis at 0 and 300 K are, in pm: Na 7.6 and 15.6; S 5.9 and 12.9; Sb 4.4 and 12.7.", "The thermal expansion is left out, since in the learned potential PET-OMAD, which relaxes the structure in place of DFT, some modes change so steeply with strain that the approximation fails by 300 K, as it does near a soft mode or in a very anharmonic crystal. Taken at face value it gives a mean linear coefficient of 34.9 × 10⁻⁶/K.", "Without the expansion there are no totals. At a fixed lattice, the gap changes by −0.506 meV/K near 300 K.", "The phonons were calculated in one supercell, of 64 atoms and with one wave vector for its electrons, and interpolated to a mesh of 12×12×14, with a correction for longer polar waves. Halving that mesh moves the shifts at 0 and 300 K by 43 and 52 meV, and the slope by 0.04 meV/K, so they are rough. Another valley lies close to the conduction edge, and may shift differently. The sum's broadening, of 20 meV, makes the polar phonons' part of the slope a tenth or two too steep. The conduction edge's shift was taken 0.04 Å⁻¹ from it, at the nearest point that the sums' meshes hold, which makes it less sure. Spin–orbit coupling is left out, which with Sb can change an edge and its shift."]}, "run_times": {"this_calculation": ["Our DFT code, r²SCAN single point (8 atoms, 150 k-points): 13 s on 4 vCPUs (Intel Xeon).", "Our DFT code, r²SCAN DFPT permittivity and Born charges with their ground state (8 atoms, 150 k-points, 448-point k-mesh for the density and further k-points of its own for the field's response): 2.5 min on 16 vCPUs (AMD EPYC).", "The learned potential PET-OMAD, relaxation, and quasi-harmonic phonons in supercells (8-atom unit cell): 2.0 min on 4 vCPUs (AMD EPYC).", "Our DFT code, r²SCAN single point with band energies, 3 runs (8 atoms, 4×4×4 k-mesh): from 10 s (bands at 1 k-point) to 17 s (bands at 7 k-points) on 4 vCPUs (Intel Xeon), summing to 44 s."]}}